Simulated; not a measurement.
{"formula": "C10H9CdNO8", "space_group": "P-1", "property": "relaxed structure and formation energy", "method": {"name": "r²SCAN+rVV10", "program": "dft", "known_error": "On molecular and organic crystals with hydrogen in our tests, none with a Hubbard U, it put 14 formation energies 0.1 eV per atom below their measured enthalpies, and made volumes 5% too small, on average. Its competing phases and elements may have used any of our builds. Put on one zero, their energies agreed within 0.13 meV per atom in nine of ten, but about one magnetic run in fifty ended in another state."}, "notes": ["The hull is built from a list of measured and predicted phases of these elements, in the same method. Most of those were relaxed by a learned potential and then loosely by DFT, which in a few left the potential's cell as it was.", "The formation energy leaves out zero-point energy, which matters with so much hydrogen.", "An organic compound can lie far above the hull and still keep, since its bonds change only over high barriers.", "The groups are judged by their atoms' distances, and leave out bonds to metals.", "A label such as H1 counts that element's sites, in the structure's order.", "The formation energy is relative to N₂ molecules, H₂ molecules, hcp Cd, graphite and O₂ molecules.", "Our list of phases has no other structure of this formula, so none was compared.", "The gap in r²SCAN+rVV10 is typically 20 to 30% too narrow, by our tests."], "structure": {"cell": {"a": 4.876, "b": 10.729, "c": 11.918, "alpha": 114.87, "beta": 91.25, "gamma": 94.7}, "sites": [["N", "2i", 0.0567, 0.3249, 0.1689], ["H", "2i", 0.0404, 0.434, 0.0613], ["H", "2i", -0.0198, 0.7441, 0.5303], ["H", "2i", -0.0377, 0.9437, 0.3633], ["H", "2i", 0.0629, 0.2178, 0.2776], ["H", "2i", 0.2041, 0.9229, 0.4381], ["H", "2i", 0.2489, 0.7059, 0.4274], ["H", "2i", 0.2883, 0.1544, 0.1134], ["H", "2i", 0.3964, 0.2796, 0.0586], ["H", "2i", 0.4176, 0.4339, 0.6103], ["Cd", "2i", 0.4382, 0.8751, 0.2179], ["C", "2i", 0.0461, 0.1433, 0.9535], ["C", "2i", 0.0173, 0.6957, 0.7313], ["C", "2i", 0.0292, 0.5725, 0.8555], ["C", "2i", 0.185, 0.6062, 0.6484], ["C", "2i", 0.2176, 0.2244, 0.0764], ["C", "2i", 0.204, 0.4842, 0.7771], ["C", "2i", 0.1996, 0.7285, 0.5225], ["C", "2i", 0.2817, 0.5013, 0.6732], ["C", "2i", 0.313, 0.3735, 0.8076], ["C", "2i", 0.37, 0.86, 0.6099], ["O", "2i", 0.1116, 0.8856, 0.3551], ["O", "2i", 0.1669, 0.0646, 0.8635], ["O", "2i", 0.2058, 0.838, 0.0455], ["O", "2i", 0.2444, 0.3646, 0.9037], ["O", "2i", 0.2597, 0.6118, 0.5427], ["O", "2i", 0.32, 0.9673, 0.5954], ["O", "2i", 0.4731, 0.2979, 0.7311], ["O", "2i", 0.4592, 0.1396, 0.3112]], "relaxed_in": "r²SCAN+rVV10", "before_relaxation": {"source": "a measured one from the Crystallography Open Database", "space_group": "P-1", "cell": {"a": 4.981, "b": 11.021, "c": 11.83, "alpha": 113.74, "beta": 93.41, "gamma": 91.57}, "sites": [["N", "2i", 0.0389, 0.3214, 0.1664], ["H", "2i", 0.0127, 0.437, 0.0747], ["H", "2i", 0.0148, 0.7478, 0.5354], ["H", "2i", 0.023, 0.951, 0.355], ["H", "2i", 0.0239, 0.2265, 0.2773], ["H", "2i", 0.211, 0.924, 0.428], ["H", "2i", 0.2404, 0.719, 0.4426], ["H", "2i", 0.2611, 0.1594, 0.1075], ["H", "2i", 0.3545, 0.2665, 0.0599], ["H", "2i", 0.3888, 0.4429, 0.6197], ["Cd", "2i", 0.4678, 0.8787, 0.2211], ["C", "2i", 0.0308, 0.1465, 0.9516], ["C", "2i", 0.0329, 0.6996, 0.7349], ["C", "2i", 0.0414, 0.5746, 0.8563], ["C", "2i", 0.1924, 0.6103, 0.6514], ["C", "2i", 0.1981, 0.222, 0.0744], ["C", "2i", 0.2047, 0.4848, 0.7766], ["C", "2i", 0.2052, 0.7337, 0.5267], ["C", "2i", 0.2796, 0.5028, 0.674], ["C", "2i", 0.3024, 0.3703, 0.805], ["C", "2i", 0.3671, 0.858, 0.6159], ["O", "2i", 0.1449, 0.8983, 0.3546], ["O", "2i", 0.1529, 0.0705, 0.8638], ["O", "2i", 0.2161, 0.8338, 0.0496], ["O", "2i", 0.2491, 0.3654, 0.9028], ["O", "2i", 0.2671, 0.6181, 0.547], ["O", "2i", 0.3077, 0.9625, 0.6019], ["O", "2i", 0.436, 0.2885, 0.7251], ["O", "2i", 0.4647, 0.1445, 0.3049]]}}, "values": {"formation_energy_eV_per_atom": -0.615, "energy_above_hull_meV_per_atom": 205, "cohesive_energy_eV_per_atom": 5.0, "band_gap_eV": 3.12, "gap_is_direct": false, "least_direct_gap_eV": 3.15, "density_g_per_cm3": 2.26, "volume_Å3_per_atom": 9.7, "magnetic_order": "none", "covalent_groups_of_non_metals_per_formula_unit": {"C10H7NO7": 1, "H2O": 1}, "dimensions_of_bonding": 2, "is_polar": false, "nearest_neighbours_Å": {"H–O": 0.98, "H–C": 1.08, "C–O": 1.24, "N–C": 1.35, "C–C": 1.38, "Cd–O": 2.19}, "neighbours": {"N": "3 C (2 at 1.35 and 1 at 1.47 Å)", "H1, H2, H4, H6, H7, H8 and H9": "1 C at 1.08 to 1.10 Å", "H3": "1 O at 0.98 Å, facing 1 O at 1.70 Å (O–H···O 166°)", "H5": "1 O at 0.98 Å, facing 1 O at 1.79 Å (O–H···O 168°)", "Cd": "6 O at 2.19 to 2.57 Å [1 more O at 2.95 Å]", "C1, C9 and C10": "2 O at 1.24 to 1.28 Å (124 to 126° apart) and 1 C at 1.51 to 1.54 Å", "C2 and C3": "1 H at 1.08 Å, 1 N at 1.35 Å and 1 C at 1.39 Å (N–C–C 119 to 120°)", "C4": "1 O at 1.34 Å and 2 C at 1.39 Å", "C5": "2 H at 1.09 Å (109° apart), 1 N at 1.47 Å and 1 C at 1.54 Å (N–C–C 111°)", "C6": "3 C (1 at 1.38, 1 at 1.39 and 1 at 1.51 Å)", "C7": "2 H at 1.09 and 1.10 Å (108° apart), 1 O at 1.42 Å and 1 C at 1.52 Å (O–C–C 113°)", "C8": "1 H at 1.08 Å and 2 C at 1.38 and 1.39 Å (C–C–C 120°)", "O1": "2 H at 0.98 Å (105° apart) and 1 Cd at 2.28 Å", "O2, O3, O6 and O7": "1 C at 1.25 to 1.28 Å and 1 Cd at 2.19 to 2.37 Å (C–O–Cd 95 to 126°)", "O4": "1 C at 1.24 Å", "O5": "2 C at 1.34 and 1.42 Å (118° apart)", "O8": "1 C at 1.24 Å and 1 Cd at 2.57 Å (C–O–Cd 86°)"}, "shortest_distances_of_other_pairs_Å": {"Cd–C": 2.78}, "lowest_mixture_of_other_formulas": [{"formula": "NH4HCO3", "space_group": "Pccn", "share_of_atoms": 0.345, "formation_energy_eV_per_atom": -0.965, "structure_is_from": "the Materials Project"}, {"formula": "C", "share_of_atoms": 0.276}, {"formula": "H2O", "space_group": "R-3", "share_of_atoms": 0.207, "formation_energy_eV_per_atom": -1.067, "structure_is_from": "the Materials Project"}, {"formula": "CdCO3", "space_group": "R-3c", "share_of_atoms": 0.172, "formation_energy_eV_per_atom": -1.547, "structure_is_from": "the Materials Project"}], "energy_above_that_mixture_meV_per_atom": 205}, "measured": ["Measured at an unlisted temperature: a = 4.981 Å, b = 11.021 Å, c = 11.830 Å, α = 113.74°, β = 93.41° and γ = 91.57° (Yuan et al., Journal of Solid State Chemistry, 2013; COD 1562630). The relaxed volume is 5.0% smaller. In the measured cell, the relaxed fractional coordinates put every atom but H within 0.22 Å of its measured place, and every H within 0.35 Å. A measured place of H is often rough, above all where it was found with X-rays, which hardly see H and put it too near the atom that it is bonded to."], "notes_on_the_results": {"notes": ["DFT reaches this structure both by itself and after a learned potential has taken the relaxation's first steps. No distortion of lower symmetry was looked for, except any that an order of spins or orbitals brings, so the crystal may be unstable against one.", "Its volume ends 5% smaller than in the measured structure from which it began. The calculation leaves out thermal and zero-point expansion.", "The strongest bonds, judged by their lengths, form layers, and the shortest contact between those is H–O at 1.79 Å. Between atoms other than H it is O–O at 2.76 Å.", "No moments survive from a start with parallel spins.", "The band gap is indirect, from the zone-boundary point k = (0.5, −0.5, 0.5) to a point near k = (−0.07, 0.16, 0.34). The least direct gap lies at a point near k = (−0.1, 0.25, 0.33). Here k is in the reciprocal axes of the conventional cell."]}, "run_times": {"relaxation_and_ground_state": ["The learned potential PET-MAD, first guess at the structure, which DFT may not use (58 atoms): 35 s on 4 vCPUs (AMD EPYC).", "r²SCAN+rVV10 single point, 2 runs (58 atoms, 16 k-points, spin-polarised): 16 to 18 s each on 16 vCPUs (AMD EPYC).", "r²SCAN+rVV10 relaxation, 5 runs (58 atoms): from 12 s (16 k-points, 2 steps) to 37 s (72 k-points, 2 steps) on 16 vCPUs (AMD EPYC), summing to 2.4 min.", "r²SCAN+rVV10 single point with band energies, 2 runs (58 atoms, 16 k-points): 17 s (bands at 52 k-points) and 27 s (bands at 82 k-points) on 16 vCPUs (AMD EPYC).", "Together these used 61 vCPU-minutes."]}}